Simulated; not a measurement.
{"formula": "SiP", "space_group": "Cmc2_1", "property": "point defect", "of": {"defect": "P vacancy", "site": ["P", "4a", 0, 0.1138, 0.3521]}, "method": {"name": "HSE06 supercell at one k-point, with the atoms held where r²SCAN+rVV10 left them after a search in PBEsol, and corrected for its size", "program": "VASP 6.6.1, with our DFT code for the band gap and the permittivities, and pydefect 0.10.1 for the correction"}, "notes": ["The remaining notes are on the crystal's structure and ground state.", "The gap in r²SCAN+rVV10 is typically 20 to 30% too narrow, by our tests."], "values": {"host_band_gap_eV": 1.87, "stable_charges": [1, 0, -1], "transition_levels": [{"charges": "+1/0", "above_valence_band_eV": 0.28, "below_conduction_band_eV": 1.6}, {"charges": "0/-1", "above_valence_band_eV": 0.68, "below_conduction_band_eV": 1.19}]}, "structure": {"cell": {"a": 3.518, "b": 20.508, "c": 13.829}, "sites": [["Si", "4a", 0, 0.0599, 0], ["Si", "4a", 0, 0.1707, 0.0416], ["Si", "4a", 0, 0.202, 0.6129], ["Si", "4a", 0, 0.205, 0.4438], ["Si", "4a", 0, 0.4326, 0.9288], ["Si", "4a", 0, 0.4356, 0.0981], ["P", "4a", 0, 0.0004, 0.6401], ["P", "4a", 0, 0.1138, 0.3521], ["P", "4a", 0, 0.2311, 0.9018], ["P", "4a", 0, 0.3106, 0.6423], ["P", "4a", 0, 0.3444, 0.1897], ["P", "4a", 0, 0.4589, 0.3993]], "relaxed_in": "r²SCAN+rVV10", "starting_structure": "a measured one from the Crystallography Open Database"}, "ground_state": {"method": "r²SCAN+rVV10", "program": "our DFT code", "energy_above_hull_meV_per_atom": 0, "magnetic_order": "none"}, "notes_on_the_results": {"notes": ["Charges from +3 to −3 were calculated, in a supercell of 72 atoms whose images lie 10.6 Å apart. There, at one mean-value k-point, away from Γ, VASP relaxed 22 defect structures with PBEsol, and then, with r²SCAN+rVV10, the best at each charge that the defect held. A relaxation stops, often at its first step in the second functional, once it is predicted to gain under 4 meV more in the first or 8 meV in the second, and that gain is counted. One that runs out of steps may have up to 50 meV left. The size correction (after Kumagai and Oba) uses a static permittivity of 6.8 to 10.8 by axis. Of three sites it is on the one that is lowest at a charge of +1, by 0.01 and 0.23 eV in PBEsol. Its other charges were started only there, and on another site its levels may differ. Of the six sites that P has, only three were calculated.", "VASP then ran HSE06 on four of the defect's structures and on the perfect cell, with the atoms held. Those are the states that were stable in r²SCAN or might become so, and the hybrid hasn't tested any other charge. The valence-band top is the perfect cell's highest level, moved by r²SCAN's step from its k-point to the true top, and the gap of 1.9 eV is HSE06's by our DFT code.", "As the Fermi level rises through the gap, the defect's charge goes from +1 to 0, then −1. (+1/0) lies 0.28 eV above the valence-band top and 1.60 eV below the conduction-band bottom. (0/−1) lies 0.68 eV above the valence-band top and 1.19 eV below the conduction-band bottom.", "Counting from the valence-band top, the study from r²SCAN+rVV10's energies, in the same gap, has (+1/0) at 0.22 eV; (0/−1) at 0.73 eV.", "At a charge of +1, its 3 nearest Si (at first 2.26 Å away) move by up to 0.5 Å outwards and 0.2 Å inwards, and two Si have formed a bond of 2.59 Å. At a charge of 0, with one unpaired electron and 61% of the atoms' spin on two Si and two P, its 3 nearest Si (at first 2.26 Å away) move by 0.1 to 0.5 Å inwards, and two Si have formed a bond of 2.61 Å. At a charge of −1, its 3 nearest Si (at first 2.26 Å away) move by 0.1 to 0.6 Å inwards, and 3 atoms have between them formed 2 Si–Si bonds of 2.51 Å."], "on_the_method": {"known_error": "This sort of defect wasn't checked systematically, but donors' levels deeper than 0.1 eV were 0.3 eV from measured ones on average, and anion vacancies' 0.5 eV."}}, "run_times": {"this_property": ["Our DFT code, r²SCAN single point (24 atoms, 20 k-points): 20 s on 4 vCPUs (AMD EPYC).", "Our DFT code, r²SCAN single point (24 atoms, 135 k-points): 18 s on 16 vCPUs (AMD EPYC).", "Our DFT code, r²SCAN single point with band energies, 3 runs (24 atoms, 20 k-points): from 9 s (bands at 15 k-points) to 26 s (bands at 67 k-points) on 16 vCPUs (AMD EPYC), summing to 50 s.", "Our DFT code, HSE06 single point with band energies (24 atoms, 40 k-points, bands at 5 k-points): 3.5 min on 32 vCPUs (AMD EPYC).", "Our DFT code, r²SCAN single point with band energies (24 atoms, 81 k-points, bands at 4 k-points): 11 s on 16 vCPUs (AMD EPYC).", "Our DFT code, r²SCAN DFPT Γ-point phonons, permittivity and Born charges with their ground state (24 atoms, 40 k-points, further k-points of its own for the field's response): 2.0 min on 16 vCPUs (AMD EPYC).", "pydefect, finite-size charge corrections, 26 runs: 2 to 3 s each on 4 vCPUs (AMD EPYC), summing to 57 s.", "Its runs, timed or not, include those on the perfect crystal, and the semilocal search for the defect's structures."]}}